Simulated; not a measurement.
{"material": "amorphous InLaO₃ on GaN", "family": "amorphous insulators on GaN and silicon carbide", "design": {"channel": "GaN", "host": "La", "guest": "In", "share": 0.5, "nitrogen": 0}, "what": "one periodic stack of amorphous InLaO₃ and GaN(0001), with two interfaces", "formula": "Ga120In21La21H18N120O72", "method": "Quenched from the melt with the learned potential PET-MAD, and partly relaxed in r²SCAN with the channel's inner planes held. The barriers use this stack's line-up, HSE06 edges for the channel, and dielectric-dependent PBE0 edges for the vibrating glass. The channel is two mirrored halves, whose backs are capped with hydrogen and face each other across a gap.", "check_against_measurements": {"summary": "Barriers for holes were compared with 18 photoemission values from three groups, mostly of simple oxides on GaN. A change of insulator within one group's values was 0.63 eV off, against 1.03 eV for predicting no change, but among the metal oxides alone it was hardly better than predicting no change. Barriers for electrons failed the same check (1.6 eV off, no better than no change), and oxynitrides, the interface's own dipole and the other properties are unchecked.", "properties": {"barrier for holes": {"bar": "missed, with an error in a change of 0.63 eV, where 0.5 was allowed and predicting no change gives 1.03", "least_change_taken_as_resolved": "0.65 eV"}}, "failed": {"barrier for electrons": "an error in a change of 1.63 eV, against a bar of 0.50 and 1.60 for predicting no change"}}, "known_limit": "Against 12 measured cases on GaN and SiC, ten of this method's conduction edges were within about 0.8 eV, as often high as low. MgO's was about 3 eV too low, and that of an oxide of Al and Ti 1.5 eV too high. So a change in the barrier for electrons between insulators was no better than predicting none.", "caveats": ["By our own rule, a cell is partly crystallised if its cations' strongest Bragg peak is over half a perfect crystal's. Glassy ones have 0.15 to 0.4 of it, and some lie between.", "The hybrid's gaps of these glasses can miss those of real films by about 2 eV either way. Silica's is 9.9 eV against a measured 8.9 (Afanas'ev and Stesmans, 2000), and MgO's barriers on GaN are 2.3 eV for holes and 0.1 for electrons, against a measured 1.2 and 2.8 (Supardan and colleagues, 2019)."], "against_photoemission": "This very pair wasn't compared. In the check's La₂O₃ on GaN, the barrier for holes is 0.97 eV below one group's measured value. This design may miss by another amount.", "quench_ps": 13.8, "partly_crystallised": false, "strongest_bragg_peak_of_the_cations": 0.202, "barriers_ev": {"electrons": 0.156, "holes": 0.519}, "r2scan_gap_at_one_k_point_ev": 2.201, "largest_force_left_ev_angstrom": 0.076, "structure_from_learned_potential": {"lattice_angstrom": [[9.567, 5.524, 0.0], [-9.567, 5.524, 0.0], [0.0, 0.0, 46.851]], "sites_fractional": [["Ga", 0.997, 0.4988, 0.5999], ["Ga", 0.1603, 0.831, 0.5994], ["Ga", 0.9928, 0.9959, 0.5989], ["Ga", 0.1635, 0.3362, 0.5998], ["Ga", 0.3263, 0.666, 0.6001], ["Ga", 0.3357, 0.1649, 0.5966], ["Ga", 0.4949, 0.4961, 0.5999], ["Ga", 0.6604, 0.8238, 0.5987], ["Ga", 0.4984, 0.997, 0.5889], ["Ga", 0.6631, 0.3303, 0.6028], ["Ga", 0.8289, 0.6632, 0.5989], ["Ga", 0.8342, 0.1648, 0.5985], ["N", 0.162, 0.6662, 0.5854], ["N", 0.3286, 0.9936, 0.5836], ["N", 0.1642, 0.1655, 0.5864], ["N", 0.3309, 0.5017, 0.5857], ["N", 0.4948, 0.8278, 0.5846], ["N", 0.5019, 0.3333, 0.5855], ["N", 0.6613, 0.6598, 0.5847], ["N", 0.8268, 0.9949, 0.5849], ["N", 0.6659, 0.1665, 0.5854], ["N", 0.828, 0.4944, 0.5862], ["N", 0.9962, 0.832, 0.5851], ["N", 0.9974, 0.3327, 0.585], ["Ga", 0.166, 0.6664, 0.5439], ["Ga", 0.3302, 0.9987, 0.5418], ["Ga", 0.1657, 0.1669, 0.544], ["Ga", 0.3333, 0.5001, 0.544], ["Ga", 0.4993, 0.8296, 0.5424], ["Ga", 0.5018, 0.3346, 0.5439], ["Ga", 0.6661, 0.6651, 0.5436], ["Ga", 0.8326, 0.9992, 0.5435], ["Ga", 0.6695, 0.1702, 0.5428], ["Ga", 0.8327, 0.4992, 0.5444], ["Ga", 0.9992, 0.8329, 0.5436], ["Ga", 0.0005, 0.3341, 0.5436], ["N", 0.0, 0.5, 0.5298], ["N", 0.1667, 0.8333, 0.5298], ["N", 0.0, 0.0, 0.5298], ["N", 0.1667, 0.3333, 0.5298], ["N", 0.3333, 0.6667, 0.5298], ["N", 0.3333, 0.1667, 0.5298], ["N", 0.5, 0.5, 0.5298], ["N", 0.6667, 0.8333, 0.5298], ["N", 0.5, 0.0, 0.5298], ["N", 0.6667, 0.3333, 0.5298], ["N", 0.8333, 0.6667, 0.5298], ["N", 0.8333, 0.1667, 0.5298], ["Ga", 0.0, 0.5, 0.488], ["Ga", 0.1667, 0.8333, 0.488], ["Ga", 0.0, 0.0, 0.488], ["Ga", 0.1667, 0.3333, 0.488], ["Ga", 0.3333, 0.6667, 0.488], ["Ga", 0.3333, 0.1667, 0.488], ["Ga", 0.5, 0.5, 0.488], ["Ga", 0.6667, 0.8333, 0.488], ["Ga", 0.5, 0.0, 0.488], ["Ga", 0.6667, 0.3333, 0.488], ["Ga", 0.8333, 0.6667, 0.488], ["Ga", 0.8333, 0.1667, 0.488], ["N", 0.1667, 0.6667, 0.4743], ["N", 0.3333, 1.0, 0.4743], ["N", 0.1667, 0.1667, 0.4743], ["N", 0.3333, 0.5, 0.4743], ["N", 0.5, 0.8333, 0.4743], ["N", 0.5, 0.3333, 0.4743], ["N", 0.6667, 0.6667, 0.4743], ["N", 0.8333, 1.0, 0.4743], ["N", 0.6667, 0.1667, 0.4743], ["N", 0.8333, 0.5, 0.4743], ["N", 0.0, 0.8333, 0.4743], ["N", 1.0, 0.3333, 0.4743], ["Ga", 0.1667, 0.6667, 0.4326], ["Ga", 0.3333, 1.0, 0.4326], ["Ga", 0.1667, 0.1667, 0.4326], ["Ga", 0.3333, 0.5, 0.4326], ["Ga", 0.5, 0.8333, 0.4326], ["Ga", 0.5, 0.3333, 0.4326], ["Ga", 0.6667, 0.6667, 0.4326], ["Ga", 0.8333, 1.0, 0.4326], ["Ga", 0.6667, 0.1667, 0.4326], ["Ga", 0.8333, 0.5, 0.4326], ["Ga", 0.0, 0.8333, 0.4326], ["Ga", 1.0, 0.3333, 0.4326], ["N", 0.0, 0.5, 0.4189], ["N", 0.1667, 0.8333, 0.4189], ["N", 0.0, 0.0, 0.4189], ["N", 0.1667, 0.3333, 0.4189], ["N", 0.3333, 0.6667, 0.4189], ["N", 0.3333, 0.1667, 0.4189], ["N", 0.5, 0.5, 0.4189], ["N", 0.6667, 0.8333, 0.4189], ["N", 0.5, 0.0, 0.4189], ["N", 0.6667, 0.3333, 0.4189], ["N", 0.8333, 0.6667, 0.4189], ["N", 0.8333, 0.1667, 0.4189], ["Ga", 0.0, 0.5, 0.3771], ["Ga", 0.1667, 0.8333, 0.3771], ["Ga", 0.0, 0.0, 0.3771], ["Ga", 0.1667, 0.3333, 0.3771], ["Ga", 0.3333, 0.6667, 0.3771], ["Ga", 0.3333, 0.1667, 0.3771], ["Ga", 0.5, 0.5, 0.3771], ["Ga", 0.6667, 0.8333, 0.3771], ["Ga", 0.5, 0.0, 0.3771], ["Ga", 0.6667, 0.3333, 0.3771], ["Ga", 0.8333, 0.6667, 0.3771], ["Ga", 0.8333, 0.1667, 0.3771], ["N", 0.1667, 0.6667, 0.3635], ["N", 0.3333, 1.0, 0.3635], ["N", 0.1667, 0.1667, 0.3635], ["N", 0.3333, 0.5, 0.3635], ["N", 0.5, 0.8333, 0.3635], ["N", 0.5, 0.3333, 0.3635], ["N", 0.6667, 0.6667, 0.3635], ["N", 0.8333, 1.0, 0.3635], ["N", 0.6667, 0.1667, 0.3635], ["N", 0.8333, 0.5, 0.3635], ["N", 0.0, 0.8333, 0.3635], ["N", 1.0, 0.3333, 0.3635], ["H", 0.3333, 1.0, 0.3417], ["H", 0.1667, 0.1667, 0.3417], ["H", 0.3333, 0.5, 0.3417], ["H", 0.5, 0.8333, 0.3417], ["H", 0.6667, 0.6667, 0.3417], ["H", 0.6667, 0.1667, 0.3417], ["H", 0.8333, 0.5, 0.3417], ["H", 0.0, 0.8333, 0.3417], ["H", 1.0, 0.3333, 0.3417], ["Ga", 0.9985, 0.5003, 0.0086], ["Ga", 0.1698, 0.8349, 0.9992], ["Ga", 0.0023, 0.9978, 0.9989], ["Ga", 0.1675, 0.3333, 0.9984], ["Ga", 0.3357, 0.6654, 0.9998], ["Ga", 0.3336, 0.1675, 0.998], ["Ga", 0.503, 0.5, 0.9991], ["Ga", 0.6695, 0.8347, 0.0094], ["Ga", 0.5036, 0.0013, 0.997], ["Ga", 0.6713, 0.3321, 0.9996], ["Ga", 0.8327, 0.669, 0.0017], ["Ga", 0.8368, 0.1672, 0.9998], ["N", 0.1691, 0.6673, 0.0138], ["N", 0.3372, 0.0015, 0.0124], ["N", 0.1664, 0.1671, 0.013], ["N", 0.3351, 0.4986, 0.0132], ["N", 0.5008, 0.8347, 0.0138], ["N", 0.5033, 0.3333, 0.0127], ["N", 0.6641, 0.6647, 0.0154], ["N", 0.8378, 0.0008, 0.0146], ["N", 0.6685, 0.1641, 0.0135], ["N", 0.833, 0.5025, 0.0152], ["N", 0.003, 0.8327, 0.0141], ["N", 0.0033, 0.335, 0.0143], ["Ga", 0.1688, 0.6691, 0.0562], ["Ga", 0.3345, 0.0012, 0.0544], ["Ga", 0.1673, 0.1669, 0.0546], ["Ga", 0.3335, 0.4992, 0.0548], ["Ga", 0.4981, 0.8343, 0.0561], ["Ga", 0.4999, 0.3327, 0.0546], ["Ga", 0.6656, 0.664, 0.057], ["Ga", 0.8366, 0.0024, 0.0565], ["Ga", 0.6663, 0.1658, 0.0549], ["Ga", 0.8312, 0.4998, 0.0568], ["Ga", 0.0011, 0.834, 0.0553], ["Ga", 0.001, 0.3316, 0.0563], ["N", 0.0, 0.5, 0.0691], ["N", 0.1667, 0.8333, 0.0691], ["N", 0.0, 0.0, 0.0691], ["N", 0.1667, 0.3333, 0.0691], ["N", 0.3333, 0.6667, 0.0691], ["N", 0.3333, 0.1667, 0.0691], ["N", 0.5, 0.5, 0.0691], ["N", 0.6667, 0.8333, 0.0691], ["N", 0.5, 0.0, 0.0691], ["N", 0.6667, 0.3333, 0.0691], ["N", 0.8333, 0.6667, 0.0691], ["N", 0.8333, 0.1667, 0.0691], ["Ga", 0.0, 0.5, 0.1109], ["Ga", 0.1667, 0.8333, 0.1109], ["Ga", 0.0, 0.0, 0.1109], ["Ga", 0.1667, 0.3333, 0.1109], ["Ga", 0.3333, 0.6667, 0.1109], ["Ga", 0.3333, 0.1667, 0.1109], ["Ga", 0.5, 0.5, 0.1109], ["Ga", 0.6667, 0.8333, 0.1109], ["Ga", 0.5, 0.0, 0.1109], ["Ga", 0.6667, 0.3333, 0.1109], ["Ga", 0.8333, 0.6667, 0.1109], ["Ga", 0.8333, 0.1667, 0.1109], ["N", 0.1667, 0.6667, 0.1245], ["N", 0.3333, 1.0, 0.1245], ["N", 0.1667, 0.1667, 0.1245], ["N", 0.3333, 0.5, 0.1245], ["N", 0.5, 0.8333, 0.1245], ["N", 0.5, 0.3333, 0.1245], ["N", 0.6667, 0.6667, 0.1245], ["N", 0.8333, 1.0, 0.1245], ["N", 0.6667, 0.1667, 0.1245], ["N", 0.8333, 0.5, 0.1245], ["N", 0.0, 0.8333, 0.1245], ["N", 1.0, 0.3333, 0.1245], ["Ga", 0.1667, 0.6667, 0.1663], ["Ga", 0.3333, 1.0, 0.1663], ["Ga", 0.1667, 0.1667, 0.1663], ["Ga", 0.3333, 0.5, 0.1663], ["Ga", 0.5, 0.8333, 0.1663], ["Ga", 0.5, 0.3333, 0.1663], ["Ga", 0.6667, 0.6667, 0.1663], ["Ga", 0.8333, 1.0, 0.1663], ["Ga", 0.6667, 0.1667, 0.1663], ["Ga", 0.8333, 0.5, 0.1663], ["Ga", 0.0, 0.8333, 0.1663], ["Ga", 1.0, 0.3333, 0.1663], ["N", 0.0, 0.5, 0.18], ["N", 0.1667, 0.8333, 0.18], ["N", 0.0, 0.0, 0.18], ["N", 0.1667, 0.3333, 0.18], ["N", 0.3333, 0.6667, 0.18], ["N", 0.3333, 0.1667, 0.18], ["N", 0.5, 0.5, 0.18], ["N", 0.6667, 0.8333, 0.18], ["N", 0.5, 0.0, 0.18], ["N", 0.6667, 0.3333, 0.18], ["N", 0.8333, 0.6667, 0.18], ["N", 0.8333, 0.1667, 0.18], ["Ga", 0.0, 0.5, 0.2217], ["Ga", 0.1667, 0.8333, 0.2217], ["Ga", 0.0, 0.0, 0.2217], ["Ga", 0.1667, 0.3333, 0.2217], ["Ga", 0.3333, 0.6667, 0.2217], ["Ga", 0.3333, 0.1667, 0.2217], ["Ga", 0.5, 0.5, 0.2217], ["Ga", 0.6667, 0.8333, 0.2217], ["Ga", 0.5, 0.0, 0.2217], ["Ga", 0.6667, 0.3333, 0.2217], ["Ga", 0.8333, 0.6667, 0.2217], ["Ga", 0.8333, 0.1667, 0.2217], ["N", 0.1667, 0.6667, 0.2354], ["N", 0.3333, 1.0, 0.2354], ["N", 0.1667, 0.1667, 0.2354], ["N", 0.3333, 0.5, 0.2354], ["N", 0.5, 0.8333, 0.2354], ["N", 0.5, 0.3333, 0.2354], ["N", 0.6667, 0.6667, 0.2354], ["N", 0.8333, 1.0, 0.2354], ["N", 0.6667, 0.1667, 0.2354], ["N", 0.8333, 0.5, 0.2354], ["N", 0.0, 0.8333, 0.2354], ["N", 1.0, 0.3333, 0.2354], ["H", 0.3333, 1.0, 0.2572], ["H", 0.1667, 0.1667, 0.2572], ["H", 0.3333, 0.5, 0.2572], ["H", 0.5, 0.8333, 0.2572], ["H", 0.6667, 0.6667, 0.2572], ["H", 0.6667, 0.1667, 0.2572], ["H", 0.8333, 0.5, 0.2572], ["H", 0.0, 0.8333, 0.2572], ["H", 1.0, 0.3333, 0.2572], ["O", 0.5862, 0.2662, 0.821], ["O", 0.7214, 0.3493, 0.9625], ["In", 0.6882, 0.9786, 0.8765], ["O", 0.5194, 0.5112, 0.9596], ["O", 0.4749, 0.9708, 0.738], ["In", 0.9031, 0.8752, 0.8758], ["O", 0.2851, 0.2668, 0.8988], ["In", 0.146, 0.6722, 0.6641], ["O", 0.6198, 0.4802, 0.724], ["O", 0.2572, 0.1594, 0.8381], ["O", 0.0953, 0.9847, 0.6939], ["O", 0.385, 0.1976, 0.7534], ["O", 0.2134, 0.7489, 0.7526], ["O", 0.1666, 0.344, 0.6389], ["In", 0.9807, 0.8217, 0.6632], ["O", 0.7582, 0.9757, 0.9184], ["O", 0.8408, 0.1622, 0.6375], ["O", 0.1572, 0.5404, 0.6995], ["O", 0.9775, 0.991, 0.6387], ["O", 0.2488, 0.7736, 0.8234], ["In", 0.6975, 0.1635, 0.8252], ["O", 0.3934, 0.1609, 0.6942], ["La", 0.0103, 0.136, 0.9257], ["O", 0.7208, 0.179, 0.8717], ["O", 0.3434, 0.6771, 0.9614], ["La", 0.6482, 0.3263, 0.763], ["In", 0.0738, 0.1829, 0.8363], ["O", 0.8605, 0.4819, 0.8611], ["In", 0.3466, 0.7826, 0.8633], ["In", 0.9257, 0.9562, 0.7214], ["O", 0.953, 0.5863, 0.9276], ["La", 0.7162, 0.1772, 0.9306], ["O", 0.237, 0.9947, 0.7928], ["O", 0.3669, 0.5496, 0.9128], ["O", 0.6346, 0.8008, 0.6369], ["In", 0.6863, 0.0786, 0.728], ["O", 0.7872, 0.3002, 0.7248], ["La", 0.8444, 0.3294, 0.6689], ["O", 0.5652, 0.9449, 0.8324], ["O", 0.024, 0.1718, 0.7308], ["O", 0.1693, 0.8278, 0.9602], ["In", 0.3476, 0.4609, 0.8726], ["La", 0.417, 0.9181, 0.7871], ["O", 0.2718, 0.3513, 0.6933], ["O", 0.5149, 0.9961, 0.958], ["La", 0.1425, 0.5403, 0.9315], ["La", 0.4569, 0.0496, 0.6628], ["O", 0.1577, 0.8412, 0.6389], ["In", 0.9797, 0.7949, 0.9408], ["In", 0.1548, 0.385, 0.7264], ["O", 0.8087, 0.8399, 0.6864], ["O", 0.801, 0.6732, 0.964], ["In", 0.328, 0.5176, 0.6609], ["La", 0.6998, 0.4907, 0.9292], ["In", 0.2071, 0.9405, 0.8371], ["La", 0.6529, 0.5997, 0.6725], ["O", 0.0844, 0.9071, 0.9042], ["La", 0.988, 0.5862, 0.7377], ["La", 0.3301, 0.0033, 0.9274], ["La", 0.2452, 0.9678, 0.7284], ["In", 0.3462, 0.3593, 0.938], ["In", 0.327, 0.2314, 0.7944], ["O", 0.8172, 0.696, 0.9008], ["La", 0.9269, 0.1767, 0.7757], ["O", 0.7561, 0.9469, 0.7447], ["O", 0.1691, 0.6504, 0.8872], ["La", 0.7068, 0.5176, 0.8282], ["O", 0.3542, 0.1398, 0.6343], ["O", 0.3373, 0.9754, 0.8713], ["O", 0.06, 0.4314, 0.762], ["O", 0.674, 0.059, 0.6834], ["O", 0.3024, 0.8487, 0.6902], ["O", 0.9726, 0.6552, 0.6895], ["In", 0.5848, 0.766, 0.8233], ["O", 0.4839, 0.6442, 0.6914], ["O", 0.5188, 0.4306, 0.7899], ["O", 0.9696, 0.3234, 0.9101], ["O", 0.3523, 0.4849, 0.7462], ["O", 0.1701, 0.3454, 0.9589], ["O", 0.9931, 0.796, 0.8456], ["O", 0.9571, 0.0229, 0.8056], ["O", 0.5403, 0.232, 0.9143], ["O", 0.1506, 0.3886, 0.8532], ["O", 0.4545, 0.722, 0.7845], ["O", 0.9544, 0.0819, 0.8729], ["La", 0.5404, 0.7615, 0.9335], ["O", 0.3141, 0.6763, 0.6396], ["In", 0.9462, 0.3514, 0.867], ["La", 0.3814, 0.7349, 0.7201], ["O", 0.6803, 0.1334, 0.7796], ["O", 0.8698, 0.1702, 0.9625], ["O", 0.4864, 0.8666, 0.8978], ["O", 0.3951, 0.6334, 0.8441], ["O", 0.9145, 0.2631, 0.8241], ["La", 0.5831, 0.6198, 0.7597], ["In", 0.7768, 0.9722, 0.658], ["In", 0.9899, 0.6653, 0.8838], ["O", 0.9898, 0.8352, 0.7449], ["O", 0.9994, 0.4999, 0.639], ["O", 0.7016, 0.8123, 0.8606], ["O", 0.5309, 0.4585, 0.8611], ["O", 0.7167, 0.7144, 0.8021], ["O", 0.6628, 0.2996, 0.6419], ["In", 0.4107, 0.3337, 0.7198], ["O", 0.8236, 0.6651, 0.6378], ["La", 0.2249, 0.5287, 0.8008], ["O", 0.9973, 0.9782, 0.9605], ["La", 0.2005, 0.1688, 0.6606], ["La", 0.9608, 0.8293, 0.7923], ["La", 0.4656, 0.2257, 0.8687], ["O", 0.1805, 0.2989, 0.7969], ["O", 0.4761, 0.4792, 0.6392], ["O", 0.3273, 0.1747, 0.9589], ["O", 0.8294, 0.5443, 0.7787]]}, "structure_after_r2scan": {"lattice_angstrom": [[9.567, 5.524, 0.0], [-9.567, 5.524, 0.0], [0.0, 0.0, 46.851]], "sites_fractional": [["Ga", 0.9993, 0.5017, 0.5996], ["Ga", 0.1601, 0.8321, 0.5989], ["Ga", 0.994, 0.997, 0.599], ["Ga", 0.1634, 0.3362, 0.5998], ["Ga", 0.3275, 0.6667, 0.5997], ["Ga", 0.3391, 0.1648, 0.5968], ["Ga", 0.494, 0.496, 0.6001], ["Ga", 0.6615, 0.825, 0.5987], ["Ga", 0.4976, 0.9973, 0.5896], ["Ga", 0.6663, 0.3328, 0.6029], ["Ga", 0.8297, 0.6644, 0.599], ["Ga", 0.8341, 0.1651, 0.5982], ["N", 0.1638, 0.6681, 0.585], ["N", 0.3285, 0.9936, 0.5832], ["N", 0.1669, 0.1664, 0.5866], ["N", 0.3306, 0.5016, 0.5855], ["N", 0.4961, 0.8291, 0.5845], ["N", 0.5039, 0.3346, 0.5855], ["N", 0.6611, 0.6599, 0.5849], ["N", 0.8283, 0.996, 0.5848], ["N", 0.6655, 0.167, 0.5854], ["N", 0.83, 0.4965, 0.5861], ["N", 0.9957, 0.8328, 0.5847], ["N", 0.9979, 0.3339, 0.585], ["Ga", 0.1661, 0.6666, 0.5438], ["Ga", 0.3303, 0.9987, 0.5419], ["Ga", 0.1661, 0.167, 0.5443], ["Ga", 0.3333, 0.5001, 0.5441], ["Ga", 0.4994, 0.8301, 0.5426], ["Ga", 0.5023, 0.3351, 0.5441], ["Ga", 0.666, 0.665, 0.5438], ["Ga", 0.8329, 0.9993, 0.5436], ["Ga", 0.6692, 0.1701, 0.5431], ["Ga", 0.8328, 0.4995, 0.5445], ["Ga", 0.9989, 0.833, 0.5436], ["Ga", 0.0007, 0.3344, 0.5437], ["N", 0.0, 0.5, 0.5298], ["N", 0.1667, 0.8333, 0.5298], ["N", 0.0, 0.0, 0.5298], ["N", 0.1667, 0.3333, 0.5298], ["N", 0.3333, 0.6667, 0.5298], ["N", 0.3333, 0.1667, 0.5298], ["N", 0.5, 0.5, 0.5298], ["N", 0.6667, 0.8333, 0.5298], ["N", 0.5, 0.0, 0.5298], ["N", 0.6667, 0.3333, 0.5298], ["N", 0.8333, 0.6667, 0.5298], ["N", 0.8333, 0.1667, 0.5298], ["Ga", 0.0, 0.5, 0.488], ["Ga", 0.1667, 0.8333, 0.488], ["Ga", 0.0, 0.0, 0.488], ["Ga", 0.1667, 0.3333, 0.488], ["Ga", 0.3333, 0.6667, 0.488], ["Ga", 0.3333, 0.1667, 0.488], ["Ga", 0.5, 0.5, 0.488], ["Ga", 0.6667, 0.8333, 0.488], ["Ga", 0.5, 0.0, 0.488], ["Ga", 0.6667, 0.3333, 0.488], ["Ga", 0.8333, 0.6667, 0.488], ["Ga", 0.8333, 0.1667, 0.488], ["N", 0.1667, 0.6667, 0.4743], ["N", 0.3333, 1.0, 0.4743], ["N", 0.1667, 0.1667, 0.4743], ["N", 0.3333, 0.5, 0.4743], ["N", 0.5, 0.8333, 0.4743], ["N", 0.5, 0.3333, 0.4743], ["N", 0.6667, 0.6667, 0.4743], ["N", 0.8333, 1.0, 0.4743], ["N", 0.6667, 0.1667, 0.4743], ["N", 0.8333, 0.5, 0.4743], ["N", 0.0, 0.8333, 0.4743], ["N", 1.0, 0.3333, 0.4743], ["Ga", 0.1667, 0.6667, 0.4326], ["Ga", 0.3333, 1.0, 0.4326], ["Ga", 0.1667, 0.1667, 0.4326], ["Ga", 0.3333, 0.5, 0.4326], ["Ga", 0.5, 0.8333, 0.4326], ["Ga", 0.5, 0.3333, 0.4326], ["Ga", 0.6667, 0.6667, 0.4326], ["Ga", 0.8333, 1.0, 0.4326], ["Ga", 0.6667, 0.1667, 0.4326], ["Ga", 0.8333, 0.5, 0.4326], ["Ga", 0.0, 0.8333, 0.4326], ["Ga", 1.0, 0.3333, 0.4326], ["N", 0.0, 0.5, 0.4189], ["N", 0.1667, 0.8333, 0.4189], ["N", 0.0, 0.0, 0.4189], ["N", 0.1667, 0.3333, 0.4189], ["N", 0.3333, 0.6667, 0.4189], ["N", 0.3333, 0.1667, 0.4189], ["N", 0.5, 0.5, 0.4189], ["N", 0.6667, 0.8333, 0.4189], ["N", 0.5, 0.0, 0.4189], ["N", 0.6667, 0.3333, 0.4189], ["N", 0.8333, 0.6667, 0.4189], ["N", 0.8333, 0.1667, 0.4189], ["Ga", 0.0, 0.5, 0.3771], ["Ga", 0.1667, 0.8333, 0.3771], ["Ga", 0.0, 0.0, 0.3771], ["Ga", 0.1667, 0.3333, 0.3771], ["Ga", 0.3333, 0.6667, 0.3771], ["Ga", 0.3333, 0.1667, 0.3771], ["Ga", 0.5, 0.5, 0.3771], ["Ga", 0.6667, 0.8333, 0.3771], ["Ga", 0.5, 0.0, 0.3771], ["Ga", 0.6667, 0.3333, 0.3771], ["Ga", 0.8333, 0.6667, 0.3771], ["Ga", 0.8333, 0.1667, 0.3771], ["N", 0.1667, 0.6667, 0.3635], ["N", 0.3333, 1.0, 0.3635], ["N", 0.1667, 0.1667, 0.3635], ["N", 0.3333, 0.5, 0.3635], ["N", 0.5, 0.8333, 0.3635], ["N", 0.5, 0.3333, 0.3635], ["N", 0.6667, 0.6667, 0.3635], ["N", 0.8333, 1.0, 0.3635], ["N", 0.6667, 0.1667, 0.3635], ["N", 0.8333, 0.5, 0.3635], ["N", 0.0, 0.8333, 0.3635], ["N", 1.0, 0.3333, 0.3635], ["H", 0.3333, 1.0, 0.3417], ["H", 0.1667, 0.1667, 0.3417], ["H", 0.3333, 0.5, 0.3417], ["H", 0.5, 0.8333, 0.3417], ["H", 0.6667, 0.6667, 0.3417], ["H", 0.6667, 0.1667, 0.3417], ["H", 0.8333, 0.5, 0.3417], ["H", 0.0, 0.8333, 0.3417], ["H", 1.0, 0.3333, 0.3417], ["Ga", 0.9989, 0.5018, 0.0077], ["Ga", 0.1713, 0.8378, 0.9984], ["Ga", 0.0027, 0.9993, 0.9993], ["Ga", 0.1689, 0.3354, 0.998], ["Ga", 0.3365, 0.6671, 0.9991], ["Ga", 0.3349, 0.171, 0.998], ["Ga", 0.5054, 0.5027, 0.9989], ["Ga", 0.6711, 0.8368, 0.0089], ["Ga", 0.5048, 0.0038, 0.9964], ["Ga", 0.6734, 0.3346, 0.9994], ["Ga", 0.8359, 0.6719, 0.0015], ["Ga", 0.8382, 0.169, 0.9997], ["N", 0.1699, 0.6694, 0.0133], ["N", 0.3388, 0.0043, 0.0122], ["N", 0.1676, 0.1695, 0.0131], ["N", 0.337, 0.5007, 0.013], ["N", 0.502, 0.8367, 0.0135], ["N", 0.5053, 0.3358, 0.0127], ["N", 0.6668, 0.6674, 0.0152], ["N", 0.8386, 0.0028, 0.0148], ["N", 0.6698, 0.1662, 0.0134], ["N", 0.8344, 0.5046, 0.0153], ["N", 0.0054, 0.835, 0.0143], ["N", 0.005, 0.3373, 0.0142], ["Ga", 0.1686, 0.6693, 0.0557], ["Ga", 0.3346, 0.0015, 0.0541], ["Ga", 0.1674, 0.1673, 0.0545], ["Ga", 0.3336, 0.4994, 0.0545], ["Ga", 0.4982, 0.8346, 0.0557], ["Ga", 0.5002, 0.333, 0.0545], ["Ga", 0.6659, 0.6643, 0.0567], ["Ga", 0.8366, 0.0025, 0.0564], ["Ga", 0.6663, 0.166, 0.0546], ["Ga", 0.8315, 0.5, 0.0566], ["Ga", 0.0015, 0.8342, 0.0552], ["Ga", 0.0013, 0.3322, 0.056], ["N", 0.0, 0.5, 0.0691], ["N", 0.1667, 0.8333, 0.0691], ["N", 0.0, 0.0, 0.0691], ["N", 0.1667, 0.3333, 0.0691], ["N", 0.3333, 0.6667, 0.0691], ["N", 0.3333, 0.1667, 0.0691], ["N", 0.5, 0.5, 0.0691], ["N", 0.6667, 0.8333, 0.0691], ["N", 0.5, 0.0, 0.0691], ["N", 0.6667, 0.3333, 0.0691], ["N", 0.8333, 0.6667, 0.0691], ["N", 0.8333, 0.1667, 0.0691], ["Ga", 0.0, 0.5, 0.1109], ["Ga", 0.1667, 0.8333, 0.1109], ["Ga", 0.0, 0.0, 0.1109], ["Ga", 0.1667, 0.3333, 0.1109], ["Ga", 0.3333, 0.6667, 0.1109], ["Ga", 0.3333, 0.1667, 0.1109], ["Ga", 0.5, 0.5, 0.1109], ["Ga", 0.6667, 0.8333, 0.1109], ["Ga", 0.5, 0.0, 0.1109], ["Ga", 0.6667, 0.3333, 0.1109], ["Ga", 0.8333, 0.6667, 0.1109], ["Ga", 0.8333, 0.1667, 0.1109], ["N", 0.1667, 0.6667, 0.1245], ["N", 0.3333, 1.0, 0.1245], ["N", 0.1667, 0.1667, 0.1245], ["N", 0.3333, 0.5, 0.1245], ["N", 0.5, 0.8333, 0.1245], ["N", 0.5, 0.3333, 0.1245], ["N", 0.6667, 0.6667, 0.1245], ["N", 0.8333, 1.0, 0.1245], ["N", 0.6667, 0.1667, 0.1245], ["N", 0.8333, 0.5, 0.1245], ["N", 0.0, 0.8333, 0.1245], ["N", 1.0, 0.3333, 0.1245], ["Ga", 0.1667, 0.6667, 0.1663], ["Ga", 0.3333, 1.0, 0.1663], ["Ga", 0.1667, 0.1667, 0.1663], ["Ga", 0.3333, 0.5, 0.1663], ["Ga", 0.5, 0.8333, 0.1663], ["Ga", 0.5, 0.3333, 0.1663], ["Ga", 0.6667, 0.6667, 0.1663], ["Ga", 0.8333, 1.0, 0.1663], ["Ga", 0.6667, 0.1667, 0.1663], ["Ga", 0.8333, 0.5, 0.1663], ["Ga", 0.0, 0.8333, 0.1663], ["Ga", 1.0, 0.3333, 0.1663], ["N", 0.0, 0.5, 0.18], ["N", 0.1667, 0.8333, 0.18], ["N", 0.0, 0.0, 0.18], ["N", 0.1667, 0.3333, 0.18], ["N", 0.3333, 0.6667, 0.18], ["N", 0.3333, 0.1667, 0.18], ["N", 0.5, 0.5, 0.18], ["N", 0.6667, 0.8333, 0.18], ["N", 0.5, 0.0, 0.18], ["N", 0.6667, 0.3333, 0.18], ["N", 0.8333, 0.6667, 0.18], ["N", 0.8333, 0.1667, 0.18], ["Ga", 0.0, 0.5, 0.2217], ["Ga", 0.1667, 0.8333, 0.2217], ["Ga", 0.0, 0.0, 0.2217], ["Ga", 0.1667, 0.3333, 0.2217], ["Ga", 0.3333, 0.6667, 0.2217], ["Ga", 0.3333, 0.1667, 0.2217], ["Ga", 0.5, 0.5, 0.2217], ["Ga", 0.6667, 0.8333, 0.2217], ["Ga", 0.5, 0.0, 0.2217], ["Ga", 0.6667, 0.3333, 0.2217], ["Ga", 0.8333, 0.6667, 0.2217], ["Ga", 0.8333, 0.1667, 0.2217], ["N", 0.1667, 0.6667, 0.2354], ["N", 0.3333, 1.0, 0.2354], ["N", 0.1667, 0.1667, 0.2354], ["N", 0.3333, 0.5, 0.2354], ["N", 0.5, 0.8333, 0.2354], ["N", 0.5, 0.3333, 0.2354], ["N", 0.6667, 0.6667, 0.2354], ["N", 0.8333, 1.0, 0.2354], ["N", 0.6667, 0.1667, 0.2354], ["N", 0.8333, 0.5, 0.2354], ["N", 0.0, 0.8333, 0.2354], ["N", 1.0, 0.3333, 0.2354], ["H", 0.3333, 1.0, 0.2572], ["H", 0.1667, 0.1667, 0.2572], ["H", 0.3333, 0.5, 0.2572], ["H", 0.5, 0.8333, 0.2572], ["H", 0.6667, 0.6667, 0.2572], ["H", 0.6667, 0.1667, 0.2572], ["H", 0.8333, 0.5, 0.2572], ["H", 0.0, 0.8333, 0.2572], ["H", 1.0, 0.3333, 0.2572], ["O", 0.5809, 0.2599, 0.8166], ["O", 0.7293, 0.3552, 0.9627], ["In", 0.7043, 0.99, 0.8743], ["O", 0.5267, 0.518, 0.9596], ["O", 0.4959, 0.9981, 0.7368], ["In", 0.9174, 0.8866, 0.8753], ["O", 0.3055, 0.2786, 0.8982], ["In", 0.1592, 0.689, 0.6634], ["O", 0.6233, 0.4932, 0.7224], ["O", 0.276, 0.1705, 0.8386], ["O", 0.0997, 0.9976, 0.6942], ["O", 0.3888, 0.2103, 0.7525], ["O", 0.2313, 0.7628, 0.7513], ["O", 0.1637, 0.3422, 0.6389], ["In", 0.9828, 0.8273, 0.6634], ["O", 0.7656, 0.9843, 0.9173], ["O", 0.8378, 0.1622, 0.637], ["O", 0.1647, 0.5482, 0.6971], ["O", 0.9819, 0.9965, 0.6387], ["O", 0.2683, 0.7921, 0.8232], ["In", 0.7102, 0.177, 0.8228], ["O", 0.4008, 0.186, 0.6946], ["La", 0.0153, 0.1357, 0.9258], ["O", 0.7245, 0.1873, 0.8699], ["O", 0.3434, 0.6798, 0.9609], ["La", 0.6531, 0.3317, 0.7578], ["In", 0.0928, 0.1909, 0.8369], ["O", 0.8702, 0.4793, 0.8561], ["In", 0.356, 0.7872, 0.8628], ["In", 0.9271, 0.9604, 0.721], ["O", 0.9611, 0.5908, 0.9263], ["La", 0.7215, 0.1812, 0.9301], ["O", 0.2526, 0.0042, 0.7927], ["O", 0.3773, 0.5594, 0.9116], ["O", 0.6394, 0.8043, 0.6368], ["In", 0.7155, 0.0932, 0.7289], ["O", 0.7935, 0.3185, 0.7207], ["La", 0.8682, 0.339, 0.6686], ["O", 0.5869, 0.9588, 0.8299], ["O", 0.98, 0.1775, 0.7261], ["O", 0.174, 0.8383, 0.9594], ["In", 0.3637, 0.4698, 0.8714], ["La", 0.4313, 0.9291, 0.7859], ["O", 0.2584, 0.3471, 0.6939], ["O", 0.5179, 0.0015, 0.9573], ["La", 0.147, 0.5431, 0.9299], ["La", 0.4903, 0.0881, 0.6665], ["O", 0.1525, 0.8439, 0.6379], ["In", 0.9848, 0.8009, 0.9392], ["In", 0.1498, 0.3918, 0.7254], ["O", 0.8119, 0.8393, 0.6862], ["O", 0.8104, 0.6756, 0.9637], ["In", 0.3209, 0.5162, 0.6617], ["La", 0.705, 0.4965, 0.9297], ["In", 0.225, 0.9536, 0.8376], ["La", 0.6518, 0.5988, 0.6716], ["O", 0.0874, 0.9532, 0.9073], ["La", 0.9995, 0.5991, 0.7367], ["La", 0.329, 0.0211, 0.9268], ["La", 0.2569, 0.983, 0.7278], ["In", 0.3521, 0.3722, 0.9374], ["In", 0.3489, 0.2407, 0.7952], ["O", 0.8355, 0.703, 0.8996], ["La", 0.946, 0.1821, 0.7775], ["O", 0.7485, 0.9268, 0.7444], ["O", 0.1769, 0.6623, 0.8865], ["La", 0.7115, 0.5204, 0.8239], ["O", 0.3675, 0.1401, 0.634], ["O", 0.3454, 0.9852, 0.8735], ["O", 0.0668, 0.4373, 0.7618], ["O", 0.6882, 0.0616, 0.6848], ["O", 0.3176, 0.8671, 0.6888], ["O", 0.9888, 0.6713, 0.6899], ["In", 0.6004, 0.7758, 0.8225], ["O", 0.4821, 0.6396, 0.6913], ["O", 0.5296, 0.4462, 0.7883], ["O", 0.974, 0.3267, 0.9094], ["O", 0.3526, 0.4961, 0.7461], ["O", 0.1733, 0.3498, 0.9586], ["O", 0.0125, 0.8074, 0.8468], ["O", 0.9786, 0.0284, 0.8063], ["O", 0.5536, 0.2461, 0.9144], ["O", 0.1643, 0.3947, 0.8531], ["O", 0.4725, 0.7347, 0.7831], ["O", 0.9575, 0.0923, 0.8718], ["La", 0.5445, 0.7748, 0.9327], ["O", 0.3169, 0.6763, 0.6389], ["In", 0.9555, 0.3487, 0.8659], ["La", 0.3993, 0.7558, 0.7182], ["O", 0.7108, 0.153, 0.7765], ["O", 0.872, 0.1732, 0.9626], ["O", 0.5015, 0.8733, 0.8954], ["O", 0.409, 0.6415, 0.8426], ["O", 0.9252, 0.2625, 0.8236], ["La", 0.6068, 0.6448, 0.7577], ["In", 0.7826, 0.975, 0.6582], ["In", 0.9871, 0.6539, 0.881], ["O", 0.0034, 0.8504, 0.7451], ["O", 0.0088, 0.5123, 0.6385], ["O", 0.717, 0.8209, 0.8597], ["O", 0.5448, 0.4647, 0.8591], ["O", 0.7344, 0.7259, 0.8011], ["O", 0.677, 0.3113, 0.6421], ["In", 0.4094, 0.355, 0.7212], ["O", 0.8255, 0.6685, 0.6377], ["La", 0.2507, 0.5349, 0.7968], ["O", 0.9903, 0.9766, 0.9613], ["La", 0.2107, 0.1729, 0.6597], ["La", 0.9817, 0.8364, 0.7925], ["La", 0.4884, 0.2355, 0.868], ["O", 0.1945, 0.3022, 0.796], ["O", 0.4696, 0.4759, 0.6391], ["O", 0.3305, 0.1859, 0.9592], ["O", 0.833, 0.5505, 0.775]]}, "definitions": "The barrier for holes is the channel's valence edge less the insulator's, and that for electrons is the insulator's conduction edge less the channel's. By our own rule, the glass's valence edge passes over one filled level for every 20 anions, which in oxides usually puts it 0.2 to 0.7 eV under the highest, and with nitrogen can put it further. Its conduction edge passes over up to as many empty levels that are spread over fewer than ten atoms.", "run_times": ["r²SCAN and HSE06 on the channel's crystal (4 atoms): 11 s on 16 vCPUs (Intel Xeon).", "melt, quench and vibrations of the glass with PET-MAD, 6 runs (100 atoms): 862 to 1,964 s each on 4 vCPUs (AMD EPYC, Intel Xeon).", "r²SCAN relaxation of the glass in the DFT code, 6 runs (100 atoms): 172 to 938 s each on 16 vCPUs (AMD EPYC, Intel Xeon).", "levels of the glass in the DFT code, once with HSE06 and twice with dielectric-dependent PBE0, 6 runs (100 atoms): 306 to 519 s each on 16 vCPUs (AMD EPYC, Intel Xeon).", "melt and quench of the insulator on the channel with PET-MAD, 10 runs (282 atoms): 583 to 1,349 s each on 16 vCPUs (AMD EPYC, Intel Xeon).", "r²SCAN relaxation of the stack in the DFT code, 10 runs (372 atoms): 438 to 1,055 s each on 16 vCPUs (AMD EPYC, Intel Xeon)."]}